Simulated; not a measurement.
{"formula": "Ni(NH3)4(SCN)2", "space_group": "C2/m", "property": "orbital make-up of the electronic states", "method": {"name": "r²SCAN+rVV10, with Löwdin's projections of the states", "program": "our DFT code", "known_error": "In our tests on 61 crystals, our DFT code and VASP agreed within 0.05 eV on a centre and 1 point on a share nine times in ten, but another choice of orbitals often changes a share by 10 to 60% of itself, and typically moves a centre by 0.1 eV, or by 0.3 for an early metal's d and 0.7 for a metal's p."}, "notes": ["Our DFT code projects the states on free atoms' orbitals, made orthogonal by Löwdin's method, and our own script averages over energy, so counts and shares are approximate.", "A shell's centre is the mean energy of the middle 80% of its filled states, over all its element's atoms, and its marks are the means around their 10% and 90% points. Its count includes its share of the bonds, so a formally empty shell has one too.", "What a shell has below the lowest energy that is counted, as in the 2s bands of N, O and F, is left out, so its count can be short.", "Energies are from the valence-band top, and states are counted down to −12 eV. A shell may have gaps between its marks, so its centre is a mean and needn't be a level. Weight in a distant band can pull a mark far out, and the centre too.", "The shares of the highest filled and the lowest empty state are means over any states that are degenerate with them. Those within 0.3 eV can differ, since a flatter band nearby can outweigh that state.", "The rest of the states lies in shells that aren't named, such as most elements' outer s, or in no orbital, as between the atoms. Most metals' empty p shells aren't projected on, so their neighbours' counts and shares take in part of that weight.", "The remaining notes are on the crystal's structure and ground state.", "Without a U, the gap in r²SCAN+rVV10 of a compound with moments on an open d shell can be several times too narrow.", "r²SCAN+rVV10 can choose the wrong magnetic order, or give one to a crystal that really has none."], "caution": "The crystal's structure or ground state is in some doubt; see the notes after the results.", "values": {"filled_shells": {"Ni 3d": {"electrons_per_atom": 8.3, "centre_eV": -1.5, "lower_mark_eV": -4.6, "upper_mark_eV": -0.4}, "C 2p": {"electrons_per_atom": 2.1, "centre_eV": -4.61, "lower_mark_eV": -5.5, "upper_mark_eV": -3.8}, "N 2p": {"electrons_per_atom": 4.1, "centre_eV": -5.5, "lower_mark_eV": -7.8, "upper_mark_eV": -1.8}, "H 1s": {"electrons_per_atom": 0.5, "centre_eV": -7.43, "lower_mark_eV": -8.0, "upper_mark_eV": -5.8}, "S 3p": {"electrons_per_atom": 4.4, "centre_eV": -2.53, "lower_mark_eV": -6.5, "upper_mark_eV": -0.8}}, "shares_within_0.3_eV_of_the_valence_band_top_percent": {"N 2p": 45, "Ni 3d": 42, "S 3p": 3, "H 1s": 1, "the rest": 9}, "shares_within_0.3_eV_of_the_conduction_band_bottom_percent": {"Ni 3d": 75, "N 2p": 11, "H 1s": 2, "S 3p": 1, "C 2p": 1, "the rest": 10}, "shares_of_the_highest_filled_state_percent": {"N 2p": 47, "Ni 3d": 40, "S 3p": 4, "H 1s": 1, "the rest": 8}, "shares_of_the_lowest_empty_state_percent": {"Ni 3d": 70, "H 1s": 6, "N 2p": 5, "S 3p": 2, "the rest": 16}, "other_spins_edge_below_the_valence_band_top_eV": 0.27, "other_spins_edge_above_the_conduction_band_bottom_eV": 0.55, "top_and_bottom_have_opposite_spins": true}, "structure": {"cell": {"a": 11.022, "b": 7.87, "c": 5.663, "beta": 102.15}, "sites": [["Ni", "2a", 0, 0, 0], ["C", "4i", 0.2361, 0, 0.4422], ["N", "4i", 0.1466, 0, 0.288], ["N", "8j", 0.09, 0.1952, 0.8451], ["H", "8j", 0.0304, 0.2627, 0.7175], ["H", "8j", 0.1276, 0.279, 0.9776], ["H", "8j", 0.1606, 0.155, 0.7685], ["S", "4i", 0.3577, 0, 0.6645]], "relaxed_in": "r²SCAN+rVV10", "starting_structure": "a measured one from the Crystallography Open Database"}, "ground_state": {"method": "r²SCAN+rVV10", "program": "our DFT code", "energy_above_hull_meV_per_atom": 48, "magnetic_order": "ferromagnetic", "kind_of_order_is_decided_in_this_method": false}, "notes_on_the_results": {"notes": ["The remaining notes are on the crystal's structure and ground state.", "The magnetic order is undecided, since the lowest states are too close to rank with confidence.", "The gap depends on the order: in r²SCAN+rVV10 and on the same k-points, another state, with opposed spins and no net moment, has a gap that is 0.07 eV wider."]}, "run_times": {"this_property": ["Our DFT code, r²SCAN+rVV10 single point with density of states (23 atoms, 80 k-points, 810-point k-mesh for the density of states, spin-polarised): 55 s on 16 vCPUs (AMD EPYC)."]}}